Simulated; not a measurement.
{"material": "Ia-3 AgSbF₆(110) on Fd-3m Si(110)", "family": "junctions of semiconductors and insulators", "design": {"substrate": "Si", "film": "AgSbF6", "fit": 1}, "method": "One abrupt interface between two stoichiometric slabs in vacuum, at 0 K, with the film strained to the substrate. Indices are on the axes of each space group's standard setting. Each crystal was relaxed beforehand in r²SCAN+rVV10 in VASP. The learned potential PET-MAD ranked its faces and endings, and with D3 chose the arrangement, and but for magnetic metals and some other magnets set the film's thinning and inner displacements and each slab's far face, which DFT holds as they are. r²SCAN+rVV10 in our DFT code (PAW, 480 eV, dipole correction) relaxed up to 6 Å on each side of the interface, and the same atoms of each slab alone, for up to three pairs of endings. The values are those of the pair with the highest work of separation less the cost of its two cuts, which is the potential's less what the bare slabs gain in DFT. Band edges are those of the unstrained bulk crystals in HSE06, plus any spin–orbit shift from r²SCAN in VASP, lined up by the atoms' potentials in each slab's middle, and followed to the interface along any field there.", "check_against_measurements": {"summary": "The valence offsets were compared with published measurements on 103 pairs, whatever face was measured, and the conduction offsets on 40, many of them derived from measured gaps. They were 0.91 and 0.93 eV off (root mean square). Half of the valence offsets were within 0.38 eV, but 19 missed by over 1 eV, and the worst by 3.9 eV. Sorted afterwards, those with a face that is said to be made neutral by a partly filled plane, or with a warning of a field, did no better than predicting no change, and those with a gap of over 6 eV were about 1.2 eV off. The work and the dipole are unchecked. About a fifth of the library was added after this comparison: most of its magnets, ordered alloys and semimetals, every crystal of over 24 atoms, and those with Pr, Nd or a noble gas.", "properties": {"valence offset": {"bar": "missed, with a mean error in a change of 0.92 eV, against a bar of 0.35 and 1.76 for predicting no change", "least_change_taken_as_resolved": "0.95 eV"}, "conduction offset": {"bar": "missed, with a mean error in a change of 0.70 eV, against a bar of 0.35 and 1.42 for predicting no change", "least_change_taken_as_resolved": "0.95 eV"}}}, "known_limit": "Our DFT code often warns that a k-mesh, which is shifted off Γ, lacks the crystal's symmetry. For 107 bulk crystals with that warning, the HSE06 gaps were within 0.1 eV of VASP's. Its effect on the slabs is untested.", "warnings": ["Only those faces of AgSbF₆ that have small cells were tried, so it may have one of lower energy.", "Nothing tests how far the two crystals would react in time, or whether this interface could be grown. Other faces, endings or oxygen contents can give very different values."], "caution": "Some of these results are doubtful; see the notes after them.", "substrate": {"formula": "Si", "space_group": "Fd-3m", "lattice_lengths_A": [5.431, 5.431, 5.431], "face": "(110)", "cells_in_the_ending": 1, "outer_planes_before_relaxing": "Si₂, Si₂ at 1.9 Å", "hse06_gap_eV": 1.12, "r2scan_rvv10_gap_without_spin_orbit_coupling_eV": 0.72, "spin_orbit_coupling_included": false, "bare_ionisation_energy_eV": 5.51, "bare_electron_affinity_eV": 4.39}, "film": {"formula": "AgSbF6", "space_group": "Ia-3", "lattice_lengths_A": [9.587, 9.587, 9.587], "face": "(110)", "cells_in_the_ending": 1, "outer_planes_before_relaxing": "F, F₂ at 0.5 Å, F₂ at 1.3 Å, Ag₂Sb₂F at 1.7 Å (the cut goes through a plane of F₃, and leaves it partly filled, with F)", "on_the_relaxed_bare_face": "each element's outermost atom lies at a depth of 0.0 Å for F, 1.8 Å for Sb and 2.0 Å for Ag", "note": "The lattice lengths are the unstrained crystal's, and the bare levels the strained film's.", "hse06_gap_eV": 3.34, "r2scan_rvv10_gap_without_spin_orbit_coupling_eV": 2.0, "spin_orbit_coupling_included": true, "bare_ionisation_energy_eV": 9.11, "bare_electron_affinity_eV": 5.78}, "fit": "2 cells of AgSbF₆(110) on 6 of Si(110), with [001] along [1-1-1], in 125.1 Å² and 348 atoms; the film is strained by −1.9% and −1.9% in the plane and +2.1% along its normal", "values": {"valence_offset_eV": -1.34, "conduction_offset_eV": 0.88, "work_of_separation_J_per_m2": 1.77, "shortest_distance_across_A": 1.62, "interface_dipole_eV": 2.26, "alignment": "straddling (type I), with the lower conduction edge in Si and the higher valence edge in Si"}, "standard_errors": {}, "definitions": {"valence_offset_eV": "The film's valence edge less the substrate's.", "conduction_offset_eV": "The film's conduction edge less the substrate's.", "work_of_separation_J_per_m2": "The energy to part the interface into two relaxed slabs, with the film still strained.", "shortest_distance_across_A": "The shortest distance between an atom of the substrate and one of the film.", "interface_dipole_eV": "How far joining raises the film's levels against the substrate's, from where a common vacuum level puts them."}, "search": ["the learned potential PET-MAD, with D3's dispersion, relaxed 32 placings, and has a work of separation of 1.82 J/m² for this one", "Si ends, before relaxing and in one cell of its face, in Si₂, Si₂ at 1.9 Å", "AgSbF₆ ends, before relaxing and in one cell of its face, in F, F₂ at 0.5 Å, F₂ at 1.3 Å, Ag₂Sb₂F at 1.7 Å (the cut goes through a plane of F₃, and leaves it partly filled, with F)", "the far face of Si, away from the interface, is capped with hydrogen, which the count of atoms includes"], "other_endings": [], "bonding": "shortest distance across 1.62 Å (F–Si, the film's atom first); contacts within 1.17 times their covalent radii and 0.7 Å of both atoms' shortest: F–Si 4.8 per nm² at 1.62–1.72 Å, Ag–Si 3.2 per nm² at 2.37–2.47 Å", "structure": {"cell_A": [[7.681, 5.431, 0.0], [-7.681, 10.862, 0.0], [0.0, 0.0, 60.48]], "symbols": "Si Si Si Si Si Si Si Si Si Si Si Si Si Si Si Si Si Si Si Si Si Si Si Si H H Si Si Si Si Si Si Si Si Si Si Si Si Si Si Si Si Si Si Si Si Si Si Si Si H H Si Si Si Si Si Si Si Si Si Si Si Si Si Si Si Si Si Si Si Si Si Si Si Si H H Si Si Si Si Si Si Si Si Si Si Si Si Si Si Si Si Si Si Si Si Si Si Si Si H H Si Si Si Si Si Si Si Si Si Si Si Si Si Si Si Si Si Si Si Si Si Si Si Si H H Si Si Si Si Si Si Si Si Si Si Si Si Si Si Si Si Si Si Si Si Si Si Si Si H H F F F F F F Ag Ag Sb Sb F F F F F F F F F F F F Ag Ag Sb Sb F F F F F F F F F F F F Ag Ag Sb Sb F F F F F F F F F F F F Ag Ag Sb Sb F F F F F F F F F F F F Ag Ag Sb Sb F F F F F F F F F F F F Ag Ag Sb Sb F F F F F F F F F F F F Ag Ag Sb Sb F F F F F F F F F F F F Ag Ag Sb Sb F F F F F F F F F F F F Ag Ag Sb Sb F F F F F F F F F F F F Ag Ag Sb Sb F F F F F F F F F F F F Ag Ag Sb Sb F F F F F F F F F F F F Ag Ag Sb Sb F F F F F F", "substrate_atoms": 156, "positions_from_the_learned_potential_A": [[-3.83, 6.79, 9.04], [-1.91, 5.45, 9.04], [-1.91, 9.51, 10.94], [-3.83, 8.15, 10.94], [-3.84, 6.79, 12.85], [-1.92, 5.44, 12.85], [-1.92, 9.5, 14.77], [-3.84, 8.15, 14.77], [-3.84, 6.79, 16.69], [-1.92, 5.43, 16.69], [-1.92, 9.5, 18.61], [-3.84, 8.15, 18.61], [-3.84, 6.79, 20.53], [-1.92, 5.43, 20.53], [-1.92, 9.5, 22.45], [-3.84, 8.15, 22.45], [-3.84, 6.79, 24.37], [-1.92, 5.43, 24.37], [-1.92, 9.5, 26.29], [-3.85, 8.15, 26.26], [-3.84, 6.79, 28.18], [-1.92, 5.47, 28.15], [-1.92, 9.73, 30.26], [-3.74, 8.38, 29.85], [-3.83, 7.65, 7.82], [-1.91, 4.58, 7.82], [-3.83, 12.22, 9.04], [-1.91, 10.88, 9.04], [-1.91, 14.94, 10.94], [3.85, 2.72, 10.94], [-3.84, 12.22, 12.85], [-1.92, 10.87, 12.85], [-1.92, 14.94, 14.77], [-3.84, 13.58, 14.77], [-3.84, 12.22, 16.69], [-1.92, 10.86, 16.69], [5.76, 4.07, 18.61], [3.84, 2.72, 18.61], [-3.84, 12.22, 20.53], [-1.92, 10.86, 20.53], [-1.92, 14.94, 22.45], [3.84, 2.72, 22.45], [-3.84, 12.22, 24.37], [-1.92, 10.86, 24.37], [-1.88, 14.91, 26.25], [3.83, 2.75, 26.28], [-3.81, 12.26, 28.19], [-1.91, 10.87, 28.2], [-1.75, 14.85, 30.04], [3.82, 2.85, 30.07], [-3.83, 13.09, 7.82], [-1.91, 10.01, 7.82], [0.01, 1.35, 9.04], [-5.75, 10.88, 9.04], [1.93, 4.08, 10.94], [0.01, 2.72, 10.94], [0.0, 1.36, 12.85], [-5.76, 10.87, 12.85], [1.92, 4.07, 14.77], [0.0, 2.72, 14.77], [0.0, 1.36, 16.69], [-5.76, 10.86, 16.69], [1.92, 4.07, 18.61], [0.0, 2.72, 18.61], [-0.0, 1.36, 20.53], [-5.76, 10.86, 20.53], [1.92, 4.07, 22.45], [0.0, 2.72, 22.45], [0.0, 1.36, 24.37], [-5.76, 10.86, 24.37], [1.91, 4.12, 26.35], [0.01, 2.72, 26.3], [0.03, 1.41, 28.25], [-5.72, 10.9, 28.16], [1.99, 4.27, 30.39], [0.1, 2.89, 30.13], [0.01, 2.22, 7.82], [-5.75, 10.01, 7.82], [0.01, 6.79, 9.04], [1.93, 5.45, 9.04], [1.93, 9.51, 10.94], [0.01, 8.15, 10.94], [0.0, 6.79, 12.85], [1.92, 5.44, 12.85], [1.92, 9.5, 14.77], [0.0, 8.15, 14.77], [-0.0, 6.79, 16.69], [1.92, 5.43, 16.69], [1.92, 9.5, 18.61], [0.0, 8.15, 18.61], [-0.0, 6.79, 20.53], [1.92, 5.43, 20.53], [1.92, 9.5, 22.45], [0.0, 8.15, 22.45], [0.0, 6.79, 24.37], [1.92, 5.43, 24.37], [1.95, 9.49, 26.29], [0.01, 8.15, 26.29], [-0.0, 6.8, 28.22], [1.94, 5.45, 28.33], [1.99, 9.27, 30.09], [-0.14, 8.21, 30.11], [0.01, 7.65, 7.82], [1.93, 4.58, 7.82], [0.01, 12.22, 9.04], [1.93, 10.88, 9.04], [-5.75, 9.51, 10.94], [0.01, 13.59, 10.94], [0.0, 12.22, 12.85], [1.92, 10.87, 12.85], [-5.76, 9.5, 14.77], [-0.0, 13.58, 14.77], [-0.0, 12.22, 16.69], [1.92, 10.86, 16.69], [-5.76, 9.5, 18.61], [-0.0, 13.58, 18.61], [-0.0, 12.22, 20.53], [1.92, 10.86, 20.53], [-5.76, 9.5, 22.45], [0.0, 13.58, 22.45], [0.0, 12.22, 24.37], [1.92, 10.86, 24.37], [-5.76, 9.52, 26.27], [0.03, 13.55, 26.29], [0.03, 12.18, 28.21], [1.94, 10.81, 28.26], [-5.8, 9.42, 30.0], [0.06, 13.4, 30.19], [0.01, 13.09, 7.82], [1.93, 10.01, 7.82], [3.85, 6.79, 9.04], [5.77, 5.45, 9.04], [-1.91, 4.08, 10.94], [3.85, 8.15, 10.94], [3.84, 6.79, 12.85], [5.76, 5.44, 12.85], [-1.92, 4.07, 14.77], [3.84, 8.15, 14.77], [3.84, 6.79, 16.69], [5.76, 5.43, 16.69], [-1.92, 4.07, 18.61], [3.84, 8.15, 18.61], [3.84, 6.79, 20.53], [5.76, 5.43, 20.53], [-1.92, 4.07, 22.45], [3.84, 8.15, 22.45], [3.84, 6.79, 24.37], [5.76, 5.43, 24.37], [-1.91, 4.07, 26.27], [3.85, 8.13, 26.3], [3.9, 6.74, 28.2], [5.83, 5.39, 28.14], [-1.98, 3.89, 29.81], [3.91, 7.93, 30.22], [3.85, 7.65, 7.82], [5.77, 4.58, 7.82], [-3.6, 9.05, 52.66], [0.05, 4.87, 52.07], [-1.45, 2.61, 52.05], [-5.87, 9.61, 51.37], [-4.7, 7.11, 51.13], [1.01, 2.45, 51.09], [3.18, 10.19, 50.33], [-0.39, 7.09, 50.68], [-0.49, 3.6, 50.78], [-4.15, 8.92, 50.88], [-1.97, 4.78, 50.43], [-3.66, 10.72, 50.46], [-2.42, 8.31, 50.35], [0.52, 4.62, 49.51], [-1.03, 2.45, 49.35], [1.15, 8.41, 49.0], [-4.72, 8.8, 49.06], [-3.61, 6.18, 48.63], [-1.0, 6.9, 48.39], [1.5, 10.75, 47.84], [3.34, 8.86, 47.63], [-1.76, 4.5, 47.53], [1.69, 13.03, 47.3], [5.36, 7.62, 47.29], [-2.35, 6.28, 47.2], [1.49, 8.95, 47.21], [-2.97, 8.06, 46.91], [-0.36, 9.08, 46.81], [1.49, 7.15, 46.6], [-3.7, 5.67, 46.03], [-1.09, 6.42, 45.79], [0.22, 3.66, 45.54], [1.86, 9.49, 45.42], [-3.67, 10.09, 45.19], [-5.22, 7.88, 44.96], [-2.1, 4.11, 44.35], [-0.91, 1.74, 44.13], [-2.75, 7.81, 44.02], [-0.39, 7.61, 43.76], [3.44, 10.31, 43.75], [-4.23, 8.97, 43.76], [-0.4, 3.53, 43.75], [-5.71, 10.15, 43.51], [0.1, 5.32, 43.37], [1.31, 2.95, 43.13], [-3.23, 10.06, 42.58], [-4.78, 7.86, 42.33], [-2.64, 5.69, 42.09], [-1.02, 3.41, 41.96], [0.27, 8.82, 41.73], [2.86, 9.54, 41.49], [-2.29, 8.03, 40.92], [-0.46, 6.1, 40.68], [-5.57, 9.89, 40.57], [5.37, 7.6, 40.3], [1.53, 13.03, 40.31], [1.5, 8.96, 40.3], [-2.32, 6.23, 40.3], [0.9, 2.6, 40.04], [-4.17, 6.36, 39.92], [-2.35, 4.44, 39.68], [0.14, 8.38, 39.11], [2.75, 9.13, 38.87], [-3.62, 9.09, 38.62], [-1.98, 6.78, 38.5], [0.17, 4.66, 38.27], [-1.38, 2.45, 38.04], [-5.87, 9.47, 37.49], [-4.66, 7.12, 37.17], [1.11, 2.38, 37.18], [3.6, 10.35, 37.06], [-0.38, 7.43, 36.85], [-0.36, 3.52, 36.84], [-4.17, 8.92, 36.81], [-1.84, 4.71, 36.56], [-3.65, 10.71, 36.47], [-2.45, 8.31, 36.26], [0.59, 4.64, 35.64], [-0.88, 2.43, 35.39], [1.65, 8.82, 35.33], [-4.8, 8.73, 35.05], [-2.93, 6.1, 34.51], [-0.37, 7.15, 34.31], [1.96, 11.25, 33.92], [3.77, 9.27, 33.51], [-0.85, 4.96, 32.86], [0.44, 12.54, 32.4], [-2.09, 11.19, 32.17], [-1.75, 6.59, 33.16], [1.9, 9.39, 33.59], [-2.36, 8.36, 32.98], [0.11, 9.62, 33.04], [1.84, 7.71, 32.73], [-2.88, 6.13, 31.69], [-0.38, 7.18, 31.45], [2.13, 10.17, 31.54], [4.08, 6.34, 52.66], [0.05, 13.02, 52.07], [-1.45, 10.75, 52.05], [1.82, 6.9, 51.37], [2.98, 4.4, 51.13], [1.01, 10.6, 51.09], [-4.5, 12.91, 50.33], [-0.39, 15.23, 50.68], [-0.49, 11.74, 50.78], [3.53, 6.2, 50.88], [-1.97, 12.92, 50.43], [4.02, 8.0, 50.46], [5.26, 5.59, 50.35], [0.52, 12.77, 49.51], [-1.03, 10.6, 49.35], [-6.53, 11.13, 49.0], [2.96, 6.09, 49.06], [4.07, 3.47, 48.63], [-1.0, 15.04, 48.39], [1.5, 2.6, 47.84], [-4.34, 11.58, 47.63], [-1.76, 12.65, 47.53], [1.69, 4.88, 47.3], [-2.33, 10.33, 47.29], [-2.35, 14.42, 47.2], [-6.19, 11.67, 47.21], [4.71, 5.34, 46.91], [-0.36, 0.93, 46.81], [-6.19, 9.87, 46.6], [3.98, 2.95, 46.03], [-1.09, 14.56, 45.79], [0.22, 11.81, 45.54], [1.86, 1.35, 45.42], [4.01, 7.38, 45.19], [2.46, 5.17, 44.96], [-2.1, 12.26, 44.35], [-0.91, 9.89, 44.13], [4.93, 5.09, 44.02], [-0.39, 15.75, 43.76], [-4.24, 13.02, 43.75], [3.45, 6.26, 43.76], [-0.4, 11.68, 43.75], [1.97, 7.43, 43.51], [0.1, 13.47, 43.37], [1.31, 11.1, 43.13], [4.45, 7.35, 42.58], [2.9, 5.15, 42.33], [-2.64, 13.84, 42.09], [-1.02, 11.56, 41.96], [0.27, 0.67, 41.73], [-4.82, 12.25, 41.49], [5.39, 5.32, 40.92], [-0.46, 14.25, 40.68], [2.11, 7.18, 40.57], [-2.31, 10.31, 40.3], [1.53, 4.88, 40.31], [-6.18, 11.68, 40.3], [-2.32, 14.38, 40.3], [0.9, 10.75, 40.04], [3.51, 3.65, 39.92], [-2.35, 12.58, 39.68], [0.14, 0.24, 39.11], [-4.93, 11.85, 38.87], [4.06, 6.38, 38.62], [5.7, 4.06, 38.5], [0.17, 12.81, 38.27], [-1.38, 10.6, 38.04], [1.78, 6.87, 37.36], [2.96, 4.49, 37.17], [1.17, 10.6, 37.17], [-4.34, 12.99, 36.6], [-0.36, 15.34, 36.86], [-0.37, 11.66, 36.85], [3.5, 6.26, 36.81], [-1.9, 12.79, 36.62], [4.0, 8.07, 36.45], [5.24, 5.68, 36.34], [0.52, 12.83, 35.67], [-0.79, 10.48, 35.45], [-6.36, 11.14, 35.51], [2.91, 6.14, 35.0], [4.01, 3.61, 34.68], [0.29, 14.71, 33.33], [1.75, 2.6, 34.06], [-4.45, 11.21, 33.54], [-1.53, 12.52, 33.88], [2.45, 4.53, 32.86], [4.43, 6.63, 32.16], [-1.69, 14.61, 34.3], [-6.36, 11.57, 33.63], [5.66, 5.73, 33.69], [-0.13, 2.02, 31.47], [-5.76, 10.47, 31.21], [-2.36, 14.32, 32.48], [6.27, 5.25, 31.01], [-4.0, 12.66, 31.3]], "relaxed_positions_A": [[-3.83, 6.79, 9.04], [-1.91, 5.45, 9.04], [-1.91, 9.51, 10.94], [-3.83, 8.15, 10.94], [-3.84, 6.79, 12.85], [-1.92, 5.44, 12.85], [-1.92, 9.5, 14.77], [-3.84, 8.15, 14.77], [-3.84, 6.79, 16.69], [-1.92, 5.43, 16.69], [-1.92, 9.5, 18.61], [-3.84, 8.15, 18.61], [-3.84, 6.79, 20.53], [-1.92, 5.43, 20.53], [-1.92, 9.5, 22.45], [-3.84, 8.15, 22.45], [-3.84, 6.79, 24.37], [-1.92, 5.43, 24.37], [-1.92, 9.52, 26.31], [-3.84, 8.16, 26.28], [-3.85, 6.73, 28.18], [-1.89, 5.48, 28.15], [-1.92, 9.78, 30.35], [-3.71, 8.47, 29.7], [-3.83, 7.65, 7.82], [-1.91, 4.58, 7.82], [-3.83, 12.22, 9.04], [-1.91, 10.88, 9.04], [-1.91, 14.94, 10.94], [3.85, 2.72, 10.94], [-3.84, 12.22, 12.85], [-1.92, 10.87, 12.85], [-1.92, 14.94, 14.77], [-3.84, 13.58, 14.77], [-3.84, 12.22, 16.69], [-1.92, 10.86, 16.69], [5.76, 4.07, 18.61], [3.84, 2.72, 18.61], [-3.84, 12.22, 20.53], [-1.92, 10.86, 20.53], [-1.92, 14.94, 22.45], [3.84, 2.72, 22.45], [-3.84, 12.22, 24.37], [-1.92, 10.86, 24.37], [-1.89, 14.92, 26.25], [3.84, 2.74, 26.27], [-3.82, 12.3, 28.22], [-1.94, 10.89, 28.23], [-1.76, 14.85, 30.12], [3.82, 2.88, 30.11], [-3.83, 13.09, 7.82], [-1.91, 10.01, 7.82], [0.01, 1.35, 9.04], [-5.75, 10.88, 9.04], [1.93, 4.08, 10.94], [0.01, 2.72, 10.94], [0.0, 1.36, 12.85], [-5.76, 10.87, 12.85], [1.92, 4.07, 14.77], [0.0, 2.72, 14.77], [0.0, 1.36, 16.69], [-5.76, 10.86, 16.69], [1.92, 4.07, 18.61], [0.0, 2.72, 18.61], [0.0, 1.36, 20.53], [-5.76, 10.86, 20.53], [1.92, 4.07, 22.45], [0.0, 2.72, 22.45], [0.0, 1.36, 24.37], [-5.76, 10.86, 24.37], [1.93, 4.12, 26.35], [0.04, 2.72, 26.3], [0.0, 1.38, 28.23], [-5.73, 10.92, 28.17], [1.99, 4.32, 30.43], [0.13, 2.89, 30.12], [0.01, 2.22, 7.82], [-5.75, 10.01, 7.82], [0.01, 6.79, 9.04], [1.93, 5.45, 9.04], [1.93, 9.51, 10.94], [0.01, 8.15, 10.94], [0.0, 6.79, 12.85], [1.92, 5.44, 12.85], [1.92, 9.5, 14.77], [0.0, 8.15, 14.77], [0.0, 6.79, 16.69], [1.92, 5.43, 16.69], [1.92, 9.5, 18.61], [0.0, 8.15, 18.61], [0.0, 6.79, 20.53], [1.92, 5.43, 20.53], [1.92, 9.5, 22.45], [0.0, 8.15, 22.45], [0.0, 6.79, 24.37], [1.92, 5.43, 24.37], [1.95, 9.49, 26.29], [0.01, 8.16, 26.29], [0.03, 6.83, 28.23], [1.94, 5.44, 28.35], [2.0, 9.26, 30.09], [-0.15, 8.25, 30.1], [0.01, 7.65, 7.82], [1.93, 4.58, 7.82], [0.01, 12.22, 9.04], [1.93, 10.88, 9.04], [-5.75, 9.51, 10.94], [0.01, 13.59, 10.94], [0.0, 12.22, 12.85], [1.92, 10.87, 12.85], [-5.76, 9.5, 14.77], [0.0, 13.58, 14.77], [0.0, 12.22, 16.69], [1.92, 10.86, 16.69], [-5.76, 9.5, 18.61], [0.0, 13.58, 18.61], [0.0, 12.22, 20.53], [1.92, 10.86, 20.53], [-5.76, 9.5, 22.45], [0.0, 13.58, 22.45], [0.0, 12.22, 24.37], [1.92, 10.86, 24.37], [-5.77, 9.51, 26.28], [0.01, 13.55, 26.3], [0.03, 12.21, 28.24], [1.91, 10.8, 28.26], [-5.8, 9.42, 30.0], [0.07, 13.38, 30.25], [0.01, 13.09, 7.82], [1.93, 10.01, 7.82], [3.85, 6.79, 9.04], [5.77, 5.45, 9.04], [-1.91, 4.08, 10.94], [3.85, 8.15, 10.94], [3.84, 6.79, 12.85], [5.76, 5.44, 12.85], [-1.92, 4.07, 14.77], [3.84, 8.15, 14.77], [3.84, 6.79, 16.69], [5.76, 5.43, 16.69], [-1.92, 4.07, 18.61], [3.84, 8.15, 18.61], [3.84, 6.79, 20.53], [5.76, 5.43, 20.53], [-1.92, 4.07, 22.45], [3.84, 8.15, 22.45], [3.84, 6.79, 24.37], [5.76, 5.43, 24.37], [-1.9, 4.04, 26.26], [3.86, 8.12, 26.3], [3.91, 6.74, 28.21], [5.81, 5.36, 28.18], [-1.98, 3.8, 29.73], [3.91, 7.9, 30.28], [3.85, 7.65, 7.82], [5.77, 4.58, 7.82], [-3.64, 9.04, 52.63], [0.01, 4.86, 52.04], [-1.49, 2.59, 52.02], [-5.9, 9.6, 51.34], [-4.74, 7.1, 51.1], [0.97, 2.43, 51.06], [3.15, 10.18, 50.3], [-0.43, 7.07, 50.65], [-0.53, 3.58, 50.75], [-4.19, 8.9, 50.85], [-2.01, 4.76, 50.4], [-3.69, 10.7, 50.43], [-2.46, 8.29, 50.32], [0.48, 4.61, 49.48], [-1.06, 2.44, 49.32], [1.11, 8.4, 48.97], [-4.76, 8.79, 49.03], [-3.64, 6.17, 48.6], [-1.04, 6.88, 48.36], [1.46, 10.74, 47.81], [3.31, 8.85, 47.6], [-1.79, 4.49, 47.5], [1.66, 13.02, 47.27], [5.32, 7.6, 47.26], [-2.38, 6.26, 47.17], [1.45, 8.94, 47.18], [-3.01, 8.04, 46.88], [-0.4, 9.06, 46.78], [1.46, 7.14, 46.57], [-3.73, 5.65, 46.0], [-1.13, 6.4, 45.76], [0.18, 3.65, 45.51], [1.82, 9.48, 45.39], [-3.71, 10.08, 45.16], [-5.25, 7.87, 44.93], [-2.14, 4.09, 44.32], [-0.94, 1.72, 44.1], [-2.79, 7.79, 43.99], [-0.43, 7.59, 43.73], [3.4, 10.3, 43.72], [-4.27, 8.96, 43.73], [-0.43, 3.52, 43.72], [-5.74, 10.13, 43.48], [0.07, 5.31, 43.34], [1.27, 2.93, 43.1], [-3.26, 10.05, 42.55], [-4.82, 7.85, 42.3], [-2.67, 5.68, 42.06], [-1.06, 3.4, 41.93], [0.24, 8.81, 41.7], [2.83, 9.52, 41.46], [-2.33, 8.02, 40.89], [-0.5, 6.09, 40.65], [-5.6, 9.88, 40.54], [5.33, 7.58, 40.27], [1.49, 13.01, 40.28], [1.47, 8.95, 40.27], [-2.35, 6.22, 40.27], [0.87, 2.59, 40.01], [-4.21, 6.35, 39.89], [-2.38, 4.42, 39.65], [0.11, 8.37, 39.08], [2.71, 9.12, 38.84], [-3.66, 9.08, 38.59], [-2.02, 6.76, 38.47], [0.13, 4.65, 38.24], [-1.41, 2.44, 38.01], [-5.92, 9.47, 37.46], [-4.73, 7.15, 37.15], [1.1, 2.4, 37.16], [3.59, 10.38, 37.05], [-0.41, 7.48, 36.8], [-0.39, 3.51, 36.81], [-4.22, 8.95, 36.79], [-1.85, 4.71, 36.5], [-3.69, 10.72, 36.44], [-2.52, 8.31, 36.21], [0.58, 4.64, 35.64], [-0.91, 2.43, 35.36], [1.5, 8.73, 35.31], [-4.85, 8.78, 35.02], [-3.01, 6.08, 34.41], [-0.42, 7.07, 34.22], [1.9, 11.17, 33.96], [3.7, 9.2, 33.6], [-0.99, 4.91, 32.75], [0.28, 12.41, 32.41], [-2.31, 11.1, 32.31], [-1.82, 6.56, 33.07], [1.84, 9.33, 33.59], [-2.39, 8.33, 32.93], [0.07, 9.58, 33.0], [1.81, 7.68, 32.71], [-2.94, 6.18, 31.58], [-0.41, 7.16, 31.41], [2.15, 10.14, 31.56], [4.04, 6.32, 52.63], [0.01, 13.0, 52.04], [-1.49, 10.74, 52.02], [1.78, 6.88, 51.34], [2.95, 4.38, 51.1], [0.97, 10.58, 51.06], [-4.53, 12.89, 50.3], [-0.43, 15.22, 50.65], [-0.53, 11.73, 50.75], [3.49, 6.19, 50.85], [-2.01, 12.91, 50.4], [3.99, 7.99, 50.43], [5.23, 5.58, 50.32], [0.48, 12.76, 49.48], [-1.06, 10.58, 49.32], [-6.57, 11.12, 48.97], [2.92, 6.07, 49.03], [4.04, 3.45, 48.6], [-1.04, 15.03, 48.36], [1.46, 2.59, 47.81], [-4.37, 11.56, 47.6], [-1.79, 12.63, 47.5], [1.66, 4.87, 47.27], [-2.36, 10.32, 47.26], [-2.38, 14.41, 47.17], [-6.23, 11.65, 47.18], [4.67, 5.33, 46.88], [-0.4, 0.92, 46.78], [-6.22, 9.85, 46.57], [3.95, 2.94, 46.0], [-1.13, 14.55, 45.76], [0.18, 11.79, 45.51], [1.82, 1.33, 45.39], [3.97, 7.36, 45.16], [2.43, 5.15, 44.93], [-2.14, 12.24, 44.32], [-0.94, 9.87, 44.1], [4.89, 5.08, 43.99], [-0.43, 15.74, 43.73], [-4.28, 13.01, 43.72], [3.41, 6.24, 43.73], [-0.43, 11.66, 43.72], [1.94, 7.42, 43.48], [0.07, 13.46, 43.34], [1.27, 11.08, 43.1], [4.42, 7.33, 42.55], [2.87, 5.13, 42.3], [-2.67, 13.82, 42.06], [-1.06, 11.54, 41.93], [0.24, 0.66, 41.7], [-4.85, 12.24, 41.46], [5.35, 5.3, 40.89], [-0.5, 14.24, 40.65], [2.08, 7.16, 40.54], [-2.35, 10.3, 40.27], [1.49, 4.87, 40.28], [-6.21, 11.66, 40.27], [-2.35, 14.37, 40.27], [0.87, 10.73, 40.01], [3.47, 3.63, 39.89], [-2.38, 12.57, 39.65], [0.11, 0.22, 39.08], [-4.97, 11.84, 38.84], [4.02, 6.36, 38.59], [5.66, 4.05, 38.47], [0.13, 12.79, 38.24], [-1.41, 10.58, 38.01], [1.74, 6.82, 37.35], [2.97, 4.47, 37.09], [1.14, 10.58, 37.15], [-4.38, 13.0, 36.36], [-0.42, 15.33, 36.79], [-0.4, 11.64, 36.83], [3.46, 6.26, 36.78], [-1.95, 12.75, 36.62], [3.95, 8.07, 36.46], [5.2, 5.72, 36.3], [0.52, 12.79, 35.64], [-0.81, 10.46, 35.42], [-6.42, 11.18, 35.5], [2.9, 6.2, 34.96], [3.96, 3.71, 34.52], [0.16, 14.68, 33.33], [1.66, 2.61, 34.09], [-4.44, 11.31, 33.67], [-1.63, 12.55, 33.94], [2.49, 4.54, 32.83], [4.45, 6.62, 32.2], [-1.69, 14.62, 34.3], [-6.36, 11.61, 33.62], [5.77, 5.71, 33.68], [-0.01, 2.03, 31.48], [-5.67, 10.37, 31.3], [-2.34, 14.38, 32.44], [6.33, 5.27, 31.04], [-4.07, 12.68, 31.33]], "largest_force_eV_per_A": 0.075}, "notes_on_the_results": {"warnings": ["Alone, the slab of Si has states deep in its gap, as a face that isn't fully reconstructed does. Its bare levels, the dipole and the work may therefore be far from a real surface's, and so may the line-up where the crystals hardly bond.", "AgSbF₆'s bare levels, and so the dipole, are those of its partly filled plane, and may be far from a real surface's. So may the line-up, where the crystals hardly bond.", "The joined cell has rearranged, moving an atom of F in AgSbF₆ by 1.9 Å, and another search could end elsewhere.", "The crystals have begun to react or mix, and the values include that. These atoms have lost at least half of their shortest bonds to their own crystal, and are bonded to the other: 4 F of AgSbF₆ (from Sb to Si).", "AgSbF₆ relaxed to a volume 6% under that of the measured structure from which it started."]}, "run_times": ["structure search with the learned potential PET-MAD and D3 (348 atoms): 1,440 s on 16 vCPUs (Intel Xeon).", "r²SCAN+rVV10 potentials and edges of a bulk crystal in our DFT code, 2 runs (2 to 32 atoms): 5 to 9 s each on 16 vCPUs (AMD EPYC, Intel Xeon).", "HSE06 band edges of a bulk crystal in our DFT code (2 atoms): 6 s on 16 vCPUs (Intel Xeon).", "HSE06 band edges of a bulk crystal in our DFT code (32 atoms): 10 s on 60 vCPUs (AMD EPYC).", "r²SCAN+rVV10 relaxation of a slab in our DFT code, 3 runs (156 to 348 atoms): 185 to 1,656 s each on 16 vCPUs (AMD EPYC).", "r²SCAN+rVV10 single point of a slab in our DFT code, 3 runs (156 to 348 atoms): 70 to 516 s each on 16 vCPUs (AMD EPYC, Intel Xeon)."]}